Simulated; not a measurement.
{"formula": "HfPd6Sn", "space_group": "P4/mmm", "property": "band gap", "method": {"name": "HSE06, without phonons or spin–orbit coupling", "program": "dft", "known_error": "In our tests HSE06 closed several narrow gaps, of up to 0.3 eV, and an optical one of 0.75 eV. A zero can also be false where the real crystal has a lower symmetry."}, "structure": {"cell": {"a": 3.994, "c": 7.978}, "sites": [["Hf", "1a", 0, 0, 0], ["Pd", "1c", 0.5, 0.5, 0], ["Pd", "1d", 0.5, 0.5, 0.5], ["Pd", "4i", 0, 0.5, 0.2455], ["Sn", "1b", 0, 0, 0.5]], "relaxed_in": "r²SCAN", "starting_structure": "a calculated one, made by putting other elements into a structure from the Materials Project or the Crystallography Open Database and relaxing it with the learned potential PET-OMat"}, "values": {"band_gap_eV": 0.0, "band_gap_with_spin_orbit_eV": null}, "ground_state": {"method": "r²SCAN", "program": "dft", "energy_above_hull_meV_per_atom": 0, "band_gap_eV": 0.0, "band_gap_with_spin_orbit_eV": 0.0, "magnetic_order": "none"}, "notes_on_the_results": {"notes": ["HSE06 with spin–orbit coupling wasn't run, since so plain a metal would have no gap with it either."]}, "run_times": {"this_property": ["HSE06 single point with band energies (8 atoms, 128 k-points, bands at 5 k-points): 23 s on 16 vCPUs (AMD EPYC)."]}}